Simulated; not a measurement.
{"formula": "CaZnSi", "space_group": "P6_3/mmc", "property": "orbital make-up of the electronic states", "method": {"name": "r²SCAN, with Löwdin's projections of the states", "program": "our DFT code", "known_error": "In our tests on 61 crystals, our DFT code and VASP agreed within 0.05 eV on a centre and 1 point on a share nine times in ten, but another choice of orbitals often changes a share by 10 to 60% of itself, and typically moves a centre by 0.1 eV, or by 0.3 for an early metal's d and 0.7 for a metal's p."}, "notes": ["Our DFT code projects the states on free atoms' orbitals, made orthogonal by Löwdin's method, and our own script averages over energy, so counts and shares are approximate.", "A shell's centre is the mean energy of the middle 80% of its filled states, over all its element's atoms, and its marks are the means around their 10% and 90% points. Its count includes its share of the bonds, so a formally empty shell has one too.", "In our tests against measurement (in arXiv:1505.05245 and arXiv:2007.11150), r²SCAN put the d states of Zn and Cd 1.6 to 3.2 eV too high.", "Energies are from the Fermi level, and states are counted down to −17 eV. A shell may have gaps between its marks, so its centre is a mean and needn't be a level. Weight in a distant band can pull a mark far out, and the centre too.", "Densities of states are of both spins, and are converged to about 5%, except beside narrow peaks and in dips. Those at the Fermi level are averaged over about 0.1 eV, so beside a steep edge they take in its tail.", "The rest of the states lies in shells that aren't named, such as most elements' outer s, or in no orbital, as between the atoms. Most metals' empty p shells aren't projected on, so their neighbours' counts and shares take in part of that weight.", "The empty d shell of Ca is projected on for the shares, and not for the counts.", "The d shell of Ca is wide enough to take in part of the neighbours' states, so its weight at the Fermi level can be too high."], "caution": "The crystal's structure or ground state is in some doubt; see the notes after the results.", "values": {"filled_shells": {"Zn 3d": {"electrons_per_atom": 10.0, "centre_eV": -7.9, "lower_mark_eV": -8.2, "upper_mark_eV": -7.5}, "Si 3p": {"electrons_per_atom": 4.3, "centre_eV": -2.46, "lower_mark_eV": -5.5, "upper_mark_eV": -1.0}}, "states_at_the_fermi_level_per_eV_per_atom": 0.14, "mean_states_per_eV_per_atom_in_ranges_from_the_fermi_level": {"−1.5 to 0 eV": 0.33, "−0.3 to 0 eV": 0.055, "0 to 0.3 eV": 0.39, "0 to 1.5 eV": 0.38}, "shares_at_the_fermi_level_percent": {"Ca 3d": 49, "Si 3p": 17, "Zn 3d": 1, "the rest": 33}, "states_at_the_fermi_level_per_eV_per_atom_of_its_element": {"Ca 3d": 0.2, "Zn 3d": 0.003, "Si 3p": 0.071}}, "structure": {"cell": {"a": 4.195, "c": 8.285}, "sites": [["Ca", "2a", 0, 0, 0], ["Zn", "2c", "1/3", "2/3", 0.25], ["Si", "2d", "1/3", "2/3", 0.75]], "relaxed_in": "r²SCAN", "starting_structure": "a calculated one from the Materials Project"}, "ground_state": {"method": "r²SCAN", "program": "our DFT code", "energy_above_hull_meV_per_atom": 0, "magnetic_order": "none"}, "notes_on_the_results": {"notes": ["Within 1.5 eV of the Fermi level the density of states, per eV and atom and averaged over about 0.1 eV, is highest (0.80) at −1.20 eV. It stays above half of that from −2.93 to −0.88 eV. Within 1.5 eV of the Fermi level it is lowest (0.047) at −0.20 eV.", "The remaining notes are on the crystal's structure and ground state.", "Learned potentials relaxed some other structures of this formula and put them higher, and DFT didn't calculate them, so one may still be lower."]}, "run_times": {"this_property": ["Our DFT code, r²SCAN single point with density of states, 2 runs (6 atoms, 500 k-points, 2,592-point k-mesh for the density of states): 19 s each on 4 vCPUs (Intel Xeon).", "Of these, the runs added for the analysis of the shells used 76 vCPU-seconds.", "Of these, the runs added for the analysis of the Fermi level used 76 vCPU-seconds."]}}